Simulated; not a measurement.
{"formula": "Na2AlSi3O8(OH)", "space_group": "P-1", "property": "elastic stiffness", "method": {"name": "r²SCAN, from the stresses under strains of about 1% with the atoms relaxed, at 0 K", "program": "dft", "known_error": "In our tests of r²SCAN on semiconductors and insulators without moments, the bulk modulus was typically 6% from the measured one (167 crystals), and the shear modulus 4%, mostly too high (57)."}, "notes": ["The constants are the independent ones, in Voigt's notation, with x along a and y in the plane of a and b.", "The first three moduli are a polycrystal's, as Hill's means of Reuss's and Voigt's bounds, and they give the sound speeds and the Debye temperature. The hydrostatic bulk modulus is a single crystal's, in the limit of zero pressure. The minimum conductivity is Cahill's estimate of what vibrations alone would carry in the same solid fully disordered, at high temperature, and isn't the crystal's.", "An elastically stable crystal can still have unstable vibrations.", "The remaining notes are on the crystal's structure and ground state.", "The gap in r²SCAN is typically 20 to 30% too narrow, by our tests."], "values": {"bulk_modulus_GPa": 54.6, "shear_modulus_GPa": 34.6, "young_modulus_GPa": 85.8, "poisson_ratio": 0.24, "elastically_stable": true, "elastic_constants_GPa": {"C11": 125, "C12": 34.2, "C13": 31.8, "C22": 97.7, "C23": 34.7, "C33": 77.3, "C44": 40.1, "C55": 39.4, "C66": 34.4, "C14": -5.0, "C15": 6.0, "C16": 8.8, "C24": 5.3, "C25": -4.2, "C26": 5.5, "C34": 6.1, "C35": -1.3, "C36": -5.7, "C45": -3.6, "C46": 0.8, "C56": -0.8}, "density_g_per_cm3": 2.53, "hydrostatic_bulk_modulus_GPa": 53.5, "bulk_modulus_bounds_GPa": [53.5, 55.7], "shear_modulus_bounds_GPa": [33.2, 36.0], "universal_anisotropy_index": 0.47, "bulk_over_shear_modulus": 1.58, "young_moduli_along_x_y_z_GPa": [101, 76.7, 58.4], "linear_compressibilities_along_x_y_z_per_TPa": [4.18, 5.8, 8.7], "longitudinal_sound_speed_km_per_s": 6.32, "transverse_sound_speed_km_per_s": 3.7, "mean_sound_speed_km_per_s": 4.11, "debye_temperature_K": 528, "minimum_lattice_thermal_conductivity_W_per_m_K": 1.4}, "measured": ["Measured: density 2.51 g/cm³ (ussingite).", "Measured: density 2.5 g/cm³ (ussingite)."], "structure": {"cell": {"a": 7.184, "b": 7.265, "c": 8.646, "alpha": 80.21, "beta": 79.17, "gamma": 64.34}, "sites": [["Na", "2i", 0.1151, 0.215, 0.0545], ["Na", "2i", 0.2615, 0.4132, 0.4429], ["Al", "2i", 0.4545, 0.8038, 0.8528], ["H", "2i", 0.0866, 0.4337, 0.7498], ["Si", "2i", 0.0823, 0.0941, 0.6939], ["Si", "2i", 0.3068, 0.9453, 0.3636], ["Si", "2i", 0.3934, 0.4021, 0.813], ["O", "2i", 0.0266, 0.331, 0.6472], ["O", "2i", 0.126, 0.9558, 0.269], ["O", "2i", 0.1397, 0.4997, 0.8195], ["O", "2i", 0.2018, 0.9977, 0.8502], ["O", "2i", 0.2309, 0.9543, 0.5504], ["O", "2i", 0.3649, 0.1334, 0.2869], ["O", "2i", 0.4567, 0.2371, 0.9653], ["O", "2i", 0.4771, 0.5764, 0.7958], ["O", "2i", 0.4942, 0.278, 0.6524]], "relaxed_in": "r²SCAN", "starting_structure": "a measured one from the Crystallography Open Database"}, "ground_state": {"method": "r²SCAN", "program": "dft", "energy_above_hull_meV_per_atom": 0, "magnetic_order": "none"}, "run_times": {"this_property": ["r²SCAN relaxation in a fixed cell for the elastic constants, 13 runs (32 atoms, 48 k-points): from 21 s (4 steps) to 35 s (6 steps) on 16 vCPUs (AMD EPYC), summing to 6.2 min."]}}